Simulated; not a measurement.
{"formula": "C16H22O10Pb2", "space_group": "P-1", "property": "refractive index and optical absorption", "method": {"name": "r²SCAN with spin–orbit coupling, by independent particles, with the shift that would give HSE06's gap without the coupling, and without excitons, local fields or phonons", "program": "dft", "known_error": "In our tests it missed 15 measured gaps of compounds of Tl, Pb or Bi by 0.4 eV on average, mostly too low, and eight refractive indices were 4% too high."}, "notes": ["Each transition is smeared by 0.1 eV, which limits how well an onset is placed.", "Local fields would lower the index and the absorption most for light polarised perpendicular to its chains.", "The remaining notes are on the crystal's structure and ground state.", "The gap in r²SCAN+rVV10 is typically 20 to 30% too narrow, by our tests.", "With spin–orbit coupling a gap in r²SCAN+rVV10 is usually too narrow, so it needn't be nearer the real one than the gap without."], "structure": {"cell": {"a": 7.42, "b": 7.448, "c": 10.014, "alpha": 93.65, "beta": 100.36, "gamma": 115.95}, "sites": [["Pb", "2i", 0.2078, 0.3639, 0.0552], ["H", "2i", 0.0616, 0.9761, 0.4152], ["H", "2i", 0.0385, 0.1666, 0.3295], ["H", "2i", 0.1273, 0.6185, 0.3261], ["H", "2i", 0.1315, 0.6677, 0.5024], ["H", "2i", 0.272, 0.1492, 0.3519], ["H", "2i", 0.2509, 0.471, 0.6415], ["H", "2i", 0.2815, 0.837, 0.7267], ["H", "2i", 0.3198, 0.845, 0.4273], ["H", "2i", 0.3254, 0.985, 0.8844], ["H", "2i", 0.3646, 0.2689, 0.7561], ["H", "2i", 0.467, 0.0431, 0.1633], ["C", "2i", 0.019, 0.9215, 0.1971], ["C", "2i", 0.1053, 0.0615, 0.3321], ["C", "2i", 0.2281, 0.6839, 0.4292], ["C", "2i", 0.3127, 0.6985, 0.903], ["C", "2i", 0.36, 0.4848, 0.5787], ["C", "2i", 0.3654, 0.5868, 0.4663], ["C", "2i", 0.3691, 0.8811, 0.8335], ["C", "2i", 0.492, 0.3984, 0.6122], ["O", "2i", 0.1216, 0.9471, 0.1073], ["O", "2i", 0.1274, 0.5936, 0.9101], ["O", "2i", 0.165, 0.222, 0.8247], ["O", "2i", 0.4492, 0.6488, 0.9563], ["O", "2i", 0.4904, 0.2986, 0.7219]], "relaxed_in": "r²SCAN+rVV10", "starting_structure": "a measured one from the Crystallography Open Database"}, "values": {"refractive_index_at_long_wavelengths": 1.73, "electronic_permittivity": 3.0, "refractive_index_at_589_nm": 1.77, "refractive_index_at_589_nm_by_polarisation": {"at 47° from b": 1.67, "at 25° from a": 1.8, "at 34° from c": 1.82}, "birefringence_at_long_wavelengths": 0.142, "birefringence_at_589_nm": 0.155, "abbe_number": 28, "onset_of_direct_absorption_at_1_per_μm_eV": 4.21, "onset_above_band_gap_eV": 0.02, "onset_of_direct_absorption_at_10_per_μm_eV": 4.67, "direct_absorption_at_589_nm_per_μm": 0, "efficiency_of_an_ideal_solar_cell_0.5_μm_thick_by_direct_absorption_percent": 0.0}, "ground_state": {"method": "r²SCAN+rVV10", "program": "dft", "energy_above_hull_meV_per_atom": 100, "magnetic_order": "none"}, "notes_on_the_results": {"notes": ["Every transition is moved up by 0.81 eV, which without the coupling would make the least direct gap 4.55 eV, as in HSE06. The coupling narrows r²SCAN's least direct gap by 0.34 eV, to 3.39 eV, which the shift makes 4.21 eV. It narrows r²SCAN's band gap by 0.34 eV, and the same change turns the 4.53 eV in HSE06 into 4.19 eV.", "Some polarisation reaches 1 per μm at 4.21 eV, and at 5.02 eV all of them do, a spread of 0.81 eV. The first polarisation lies at 27° from c and the last at 44° from b, 43° apart.", "Up to 11 eV, the mean ε₂, smoothed by 0.1 eV, has 6 peaks, of which the lowest in energy and the most prominent are 1.3 at 4.8 eV, 2.5 at 5.6 eV, 2.7 at 6.8 eV and 2.7 at 7.7 eV.", "Without the coupling, by the same functional and shift, absorption would reach 1 per μm at 4.55 eV, which is 0.02 eV above its band gap of 4.53 eV; the spread between polarisations would be 0.30 eV; the index at 589 nm would be 1.75; the Abbe number would be 30.0; a film's efficiency would be 0.0%."]}, "run_times": {"this_property": ["r²SCAN single point, 2 runs (50 atoms): 4 s (18 k-points) and 15 s (90 k-points) on 16 vCPUs (AMD EPYC).", "r²SCAN single point with band energies, 3 runs (50 atoms, 18 k-points): from 9 s (bands at 53 k-points) to 12 s (bands at 30 k-points) on 16 vCPUs, summing to 33 s.", "HSE06 single point with band energies (50 atoms, 18 k-points, bands at 8 k-points): 72 s on 16 vCPUs (Intel Xeon).", "r²SCAN+SOC single point with band energies (50 atoms, 18 k-points, with a search for the band edges over many further k-points): 13 s on 16 vCPUs (AMD EPYC).", "r²SCAN+SOC single point with independent-particle optics (50 atoms, 32 k-points, 256-point k-mesh for the optics, 412 bands): 5.6 min on 16 vCPUs (AMD EPYC).", "r²SCAN single point with independent-particle optics, 2 runs (50 atoms, 206 bands): 42 s (48 k-points, k·p interpolation between the k-points) and 57 s (32 k-points, 256-point k-mesh for the optics) on 16 vCPUs.", "Together these used 2.5 vCPU-hours."]}}